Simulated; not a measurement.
{"formula": "AgCu2SnF8", "space_group": "C2/m", "property": "lattice thermal conductivity", "of": {"temperature_K": 300}, "method": {"name": "the phonons' Boltzmann equation by relaxation times, with three-phonon and isotope scattering but none by electrons or spins, and wave-like tunnelling between branches, on forces from r²SCAN", "program": "The DFT code and phono3py 4.13, with our own scripts for the force constants", "known_error": "In our tests near 300 K, some in PBEsol, crystals that were too anharmonic for this method or had imaginary modes came out at 0.3 to 4 times the measured value."}, "notes": ["The crystal is taken as perfectly ordered, and any mixing of its elements on one kind of site, as in a solid solution, would usually lower the conductivity, and greatly if their masses differ widely.", "An element's sites are numbered in the order in which the structure lists them.", "The supercells' electrons are smeared by 0.2 eV, which weakens any anomaly that comes from the Fermi surface.", "The values leave out spin–orbit coupling.", "The remaining notes are on the crystal's structure and ground state.", "Without a U, r²SCAN can turn an insulating oxide or halide with moments into a metal.", "r²SCAN can give a metal moments that are too large, or that the real one lacks, and can choose the wrong order."], "caution": "Some of these results are doubtful; see the notes after them.", "structure": {"cell": {"a": 7.096, "b": 6.8, "c": 7.127, "beta": 100.57}, "sites": [["Ag", "2a", 0, 0, 0], ["Cu", "4i", 0.4779, 0, 0.7753], ["Sn", "2c", 0, 0, 0.5], ["F", "4i", 0.2853, 0, 0.5341], ["F", "4i", 0.3205, 0, 0.005], ["F", "8j", 0.0176, 0.2029, 0.7016]], "relaxed_in": "r²SCAN", "starting_structure": "a calculated one from the Alexandria database"}, "values": {"conductivity_W_per_m_K": null}, "ground_state": {"method": "r²SCAN", "program": "dft", "energy_above_hull_meV_per_atom": 91, "magnetic_order": "ferromagnetic"}, "notes_on_the_results": {"notes": ["The conductivity isn't settled, since the fitted force constants give imaginary phonons, among them one of 15i cm⁻¹ at Γ, with 97% of its kinetic energy on F (51% on F3 and 35% on F1), so the crystal may be unstable at 0 K in this method, though the error from the fit or the k-points can be as large in a soft mode.", "With the imaginary modes simply left out, phono3py gives 0.77 W/(m K) at 300 K, as a mean over directions, with principal values from 0.63 to 1.0. That is by relaxation times and tunnelling, and without four-phonon scattering. It may be far off, and counts as no value. In our test in DFT, five real crystals with modes of up to 110i cm⁻¹ came out at 0.3 to 1.9 times their measured conductivities.", "The forces are those of the ferromagnetic state that was calculated, at 0 K. Heat that the spins carry is left out, and so is their scattering of phonons. That scattering would lower the lattice's part, above all where the spins are disordered. In r²SCAN the crystal has no gap, or one of under 0.1 eV. Heat that electrons carry, which is most of a good metal's, is left out, and so is their scattering of phonons. In our test, InAs, InSb and black phosphorus, whose calculated gaps are under 0.1 eV, came within 13% of their measured conductivities. Cu, TiC and θ-TaN came within 15% of the lattice's part in published calculations that have that scattering, but W was 4 times as high. Al was about 2 to 3.5 times as high as published even without it. TiN, HfN, TaC and NbC, which were checked for their high values, were 4 to 9 times as high as published lattice parts.", "Its harmonic spectrum, by frozen waves, leaves it unsettled whether any mode is imaginary. The lowest came out at 7i cm⁻¹ at Γ.", "The remaining notes are on the crystal's structure and ground state.", "The ground state's Fermi level lies about 0.3 eV above a gap of about 0.6 eV, with 1 electron between them for every 12 atoms."]}, "run_times": {"this_property": ["Drawing of randomly displaced supercells: 2 s on 4 vCPUs (Intel Xeon).", "r²SCAN single point, 122 runs (spin-polarised): from 28 s (48 atoms, 24 k-points) to 2.4 min (60 atoms, 30 k-points) on 16 vCPUs (AMD EPYC), summing to 2.1 h.", "phono3py, harmonic phonons, after a fit of force constants to given forces (12 atoms, 686 q-points): 99 s on 16 vCPUs (AMD EPYC).", "phono3py, phonon Boltzmann transport by relaxation times with three-phonon scattering, after a fit of force constants to given forces (12 atoms, 686 q-points): 5.0 min on 16 vCPUs (AMD EPYC).", "Together these used 35 vCPU-hours."]}}